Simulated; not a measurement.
{"material": "amorphous Si₆₅Y₂₇Al₈ oxide", "nominal_atomic_percent": {"Al": 2.83, "O": 64.6, "Si": 23.01, "Y": 9.56}, "how_its_cells_were_made": "The learned potential PET-MAD-S 1.6 cooled 6 melts of about 98 atoms (starting temperature 3800 to 4500 K) at 84 to 98 K/ps, with its pressure corrected to DFT's, to 45% of their starting temperature, and then to 300 K in a few ps. VASP, in r²SCAN+rVV10 without spin, then relaxed each glass's atoms and volume at 0 K. Springs kept the hot anions from pairing. So fast a quench leaves more disorder than a real glass has, and the composition may really crystallise or unmix.", "cell": "Number 3 of 6. One cell's values scatter about the glass's.", "atoms_in_the_cell": {"Al": 3, "O": 64, "Si": 23, "Y": 9}, "structure": {"method": "A learned potential's quench, last relaxed in r²SCAN+rVV10 by our DFT code.", "cubic_cell_side_angstrom": 11.06, "positions_angstrom": {"Al": [[0.25, 10.66, 2.86], [7.38, 8.18, 5.72], [5.96, 8.3, 1.87]], "O": [[2.71, 0.9, 7.74], [6.44, 1.4, 5.12], [6.02, 10.85, 7.22], [6.55, 9.92, 4.55], [7.86, 9.86, 9.08], [8.07, 7.62, 4.23], [4.18, 5.15, 10.76], [4.76, 0.47, 9.6], [8.43, 5.91, 2.21], [7.18, 4.28, 0.72], [9.69, 5.51, 4.55], [1.97, 1.11, 4.67], [7.73, 2.03, 10.58], [5.52, 8.13, 5.82], [9.52, 5.03, 7.67], [6.09, 6.65, 1.24], [8.91, 8.44, 11.03], [1.46, 0.34, 1.84], [9.07, 3.15, 3.72], [1.16, 6.85, 4.5], [10.77, 7.15, 6.73], [10.95, 4.54, 2.44], [8.24, 9.46, 6.55], [1.9, 5.6, 6.87], [3.24, 7.19, 0.86], [3.88, 10.23, 4.9], [6.14, 4.77, 3.1], [0.85, 9.98, 8.13], [9.43, 7.61, 8.71], [6.57, 3.92, 9.28], [8.02, 1.02, 7.37], [7.53, 9.0, 2.12], [3.59, 5.09, 2.4], [2.19, 1.05, 10.23], [9.48, 1.86, 1.46], [0.39, 3.32, 8.71], [7.91, 6.81, 6.69], [8.1, 10.88, 0.54], [0.74, 7.72, 0.06], [4.58, 5.0, 8.0], [10.12, 0.82, 10.14], [0.2, 5.73, 9.5], [10.37, 7.4, 2.83], [10.1, 9.96, 1.86], [0.32, 3.37, 4.85], [0.47, 9.53, 4.25], [5.37, 9.07, 0.4], [6.9, 7.41, 9.44], [3.01, 7.09, 9.01], [5.69, 2.57, 7.28], [1.75, 5.03, 0.4], [2.14, 8.1, 6.51], [8.31, 0.56, 3.48], [4.26, 3.0, 3.77], [10.72, 1.13, 3.67], [2.46, 9.66, 0.13], [3.88, 2.88, 9.13], [0.12, 1.05, 6.35], [4.89, 8.43, 3.21], [4.33, 5.46, 4.91], [3.82, 0.72, 1.15], [5.83, 0.53, 2.68], [1.67, 8.47, 2.4], [9.22, 4.21, 10.13]], "Si": [[0.63, 8.05, 3.56], [9.31, 6.62, 7.37], [10.38, 4.48, 8.92], [6.49, 1.3, 6.73], [8.19, 8.31, 9.56], [4.57, 4.56, 3.62], [5.07, 9.18, 4.61], [10.35, 4.18, 3.86], [1.19, 6.82, 6.12], [9.06, 6.64, 3.55], [7.61, 10.47, 7.59], [0.55, 1.77, 5.01], [9.29, 1.73, 3.04], [2.03, 8.27, 0.84], [5.22, 3.6, 8.43], [3.2, 5.5, 0.93], [8.72, 9.49, 1.21], [3.48, 1.24, 9.1], [2.43, 0.19, 0.56], [6.9, 5.4, 1.85], [8.98, 1.13, 0.09], [6.79, 0.34, 3.93], [7.68, 3.65, 10.4]], "Y": [[3.72, 1.07, 3.36], [2.42, 4.89, 9.15], [10.77, 5.8, 0.73], [5.78, 0.09, 0.37], [0.43, 1.04, 8.54], [4.05, 6.56, 6.61], [1.96, 10.4, 6.23], [4.93, 7.21, 10.24], [0.93, 8.02, 8.85]]}}, "density": {"method": "The volume that VASP's r²SCAN+rVV10 gave after the learned potential's quench.", "known_error": "It was 4% from the measured density (root mean square) in 45 oxide glasses and dense films.", "g_per_cm3": 3.13}, "thermal_conductivity": {"method": "Calculated by the harmonic theory of Allen and Feldman, in r²SCAN+rVV10 without spin, by our plane-wave PAW DFT code. That relaxed the cell's atoms again at its volume, to 0.003 eV/Å, and found its force constants by perturbation theory, at 500 eV and Γ. They were interpolated to 4×4×4 wavevectors, with the long-ranged forces of the Born charges. A mode's diffusivity sums its couplings to the others by the heat flux, and we gave that sum's delta function a Gaussian's standard deviation of 1.4 meV, which is four spacings of the lower half of the modes. The modes have Bose–Einstein statistics, and the structure is frozen at every temperature. Anharmonicity, the long free paths of sound waves, any electrons' heat and a film's interfaces are left out.", "known_error": "It usually reads low, and it failed its check on films. For about 55 bulk oxide glasses at room temperature, it gave a median 0.8 of the measured value, and 0.65 to 1.1 for eight in ten. About a quarter of those were measured as diffusivities, which we multiplied by our own heat capacities. For 19 oxide and nitride films the median was 0.8 too, but that range was 0.5 to 1.6, and it predicted the changes between one laboratory's films no better than assuming none. In–Zn and In–Ga–Zn oxides read 0.45 to 0.75, and no oxide of Hf or Zr could be checked. Other temperatures are nearly unchecked, and the cold values can be much lower still, as Si₃N₄'s was at 100 K.", "at_300_k_w_per_m_k": 0.752, "along_x_y_and_z_at_300_k_w_per_m_k": [0.701, 0.752, 0.802], "by_temperature_w_per_m_k": {"100 K": 0.391, "150 K": 0.535, "200 K": 0.632, "250 K": 0.701, "300 K": 0.752, "400 K": 0.822, "500 K": 0.866, "600 K": 0.894}}, "dielectric_response": {"method": "Perturbation theory in r²SCAN+rVV10 by our DFT code, on a shifted 2×2×2 mesh, with the ions' part from the harmonic modes at Γ. One soft mode can dominate that part in a cell.", "known_error": "These weren't themselves checked against measurements. In 356 oxide cells both constants were a median 2% above those of a method in VASP, whose static constant erred by about 25% against measured oxides. That one was 1.6 to 1.8 times too high for five of nine films with much La or Zr, and only 0.4 to 0.6 of the four highest measured constants, those of Nb₂O₅, SrTa₂O₆, LaLuO₃ and a bismuth borate.", "electronic_dielectric_constant": 2.65, "static_dielectric_constant": 6.83, "mean_born_charges_e": {"Al": 2.76, "O": -1.79, "Si": 3.22, "Y": 3.57}}, "run_times": ["r²SCAN+rVV10 relaxation, perturbation theory with a field and Allen–Feldman sums in our DFT code (99 atoms): 399 s on 16 vCPUs (AMD EPYC)."]}